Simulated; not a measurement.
{"formula": "MgHg3S4", "space_group": "P-43m", "property": "Pockels effect", "method": {"name": "r²SCAN perturbation theory for χ⁽²⁾, the Raman tensors and the Born charges, and r²SCAN+rVV10 finite displacements for the vibrations at Γ, in a clamped cell at 0 K and at low optical frequency", "program": "The DFT code, with our own scripts for combining those by Veithen, Gonze and Ghosez's formula", "known_error": "In our tests on three crystals whose gaps in r²SCAN are under 1.5 eV, CdSe's r was 0.9 times the measured one, GaAs's 1.4 times, and CuCl's had the wrong sign."}, "notes": ["r is in Voigt's notation, with x, y and z along a, b and c. Symmetry gives the entries that aren't listed, and all change sign in the inverted crystal.", "Each largest value is over all polarisations of the light and directions of the field. The field's sense, which isn't given, is the one that makes r positive, and its parts' signs follow that.", "A field E changes the refractive index n by −n³rE/2.", "A direction in square brackets is a lattice vector's.", "The tests that give the known error had no compound of Hg.", "The values leave out spin–orbit coupling.", "The remaining notes are on the crystal's structure and ground state.", "Without spin–orbit coupling, a narrow gap in r²SCAN+rVV10 of a compound of Sb, Te, Hg or Tl can be too wide as well as too narrow."], "values": {"largest_r_pm_per_V": 12.7, "largest_n3r_pm_per_V": 245, "largest_n3r_over_the_permittivity_along_the_field_pm_per_V": 14.7, "of_the_largest_r": {"light_polarised": "along [111]", "field": "along [111]", "electrons_part_pm_per_V": 4.09, "ions_part_pm_per_V": 8.63, "clamped_permittivity_along_the_field": 16.7, "vibrations_that_give_most": [{"frequency_cm-1": 40, "part_pm_per_V": 5.26, "kinetic_energy": "75% on Hg, 15% on S and 10% on Mg"}, {"frequency_cm-1": 143, "part_pm_per_V": 2.93, "kinetic_energy": "44% on S, 38% on Hg and 17% on Mg"}]}, "r_pm_per_V": {"r41": -11.0}, "electrons_parts_pm_per_V": {"r41": -3.55}, "ions_parts_pm_per_V": {"r41": -7.47}, "refractive_index": 2.679}, "structure": {"cell": {"a": 5.83}, "sites": [["Mg", "1a", 0, 0, 0], ["Hg", "3c", 0, 0.5, 0.5], ["S", "4e", 0.2422, 0.2422, 0.2422]], "relaxed_in": "r²SCAN+rVV10", "starting_structure": "a calculated one from the Alexandria database"}, "ground_state": {"method": "r²SCAN+rVV10", "program": "dft", "energy_above_hull_meV_per_atom": 54, "magnetic_order": "none"}, "notes_on_the_results": {"notes": ["The electrons' response keeps r²SCAN's own gap, which is about 0.8 eV on its k-mesh, though a mesh can miss the band edges. The cell is clamped, as above its acoustic resonances, so the part that a piezoelectric strain adds is left out.", "The product n³r is largest for about the same light and field as r.", "The ratio of n³r to the clamped permittivity along the field is largest for about the same light and field as r."]}, "run_times": {"this_property": ["r²SCAN DFPT Raman tensors and χ⁽²⁾ with their ground state (8 atoms, 4×4×4 k-mesh, 11×11×11 k-mesh for the density and further k-points of its own for the field's response): 79 s on 16 vCPUs (AMD EPYC).", "r²SCAN+rVV10 finite-difference Γ-point phonons with their ground state (8 atoms, 256 k-points): 28 s on 16 vCPUs (AMD EPYC).", "r²SCAN DFPT permittivity and Born charges with their ground state (8 atoms, 256 k-points, 9×9×9 k-mesh for the density and further k-points of its own for the field's response): 37 s on 16 vCPUs (AMD EPYC).", "Together these used 38 vCPU-minutes."]}}